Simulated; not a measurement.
{"formula": "CaYS2", "space_group": "R-3m", "property": "relaxed structure and formation energy", "method": {"name": "r²SCAN", "program": "dft", "known_error": "On compounds other than oxides and halides in our tests, it missed measured formation enthalpies by 0.06 eV per atom and volumes by 1.6% on average. Its competing phases and elements may have used any of our builds. Put on one zero, their energies agreed within 0.13 meV per atom in nine of ten, but about one magnetic run in fifty ended in another state."}, "notes": ["A learned potential took the relaxation's first steps, and DFT finished it. No distortion of lower symmetry was looked for, except any that an order of spins or orbitals brings, so the crystal may be unstable against one.", "The hull is built from a list of measured and predicted phases of these elements, in the same method. Most of those were relaxed by a learned potential and then loosely by DFT, which in a few left the potential's cell as it was.", "In our tests the cohesive energies of 22 transition metals missed by 0.4 eV per atom on average, and a compound carries its elements' errors in proportion.", "The states at the Fermi level are averaged over about 0.1 eV.", "The formation energy is relative to fcc Ca, hcp Y (ferromagnetic in r²SCAN, unlike the real metal; the moments lower that metal by about 40 meV per Y atom) and orthorhombic S₈.", "Our list of phases has no other structure of this formula, so none was compared."], "values": {"formation_energy_eV_per_atom": -2.346, "energy_above_hull_meV_per_atom": 18, "cohesive_energy_eV_per_atom": 5.37, "band_gap_eV": 0.0, "states_at_fermi_level_per_eV_per_atom": 0.33, "unenhanced_sommerfeld_coefficient_mJ_per_K2_per_mol_of_atoms": 0.79, "density_g_per_cm3": 3.67, "volume_Å3_per_atom": 21.86, "magnetic_order": "none", "dimensions_of_bonding": 3, "is_polar": false, "nearest_neighbours_Å": {"Y–S": 2.78, "Ca–S": 2.81}, "neighbours": {"Ca": "6 S at 2.81 Å [CaS₆ octahedron]", "Y": "6 S at 2.78 Å [YS₆ octahedron]", "S": "3 Y at 2.78 Å and 3 Ca at 2.81 Å"}, "shortest_distances_of_other_pairs_Å": {"Ca–Ca": 3.94, "Y–Y": 3.94, "Ca–Y": 3.97}, "lowest_mixture_of_other_formulas": [{"formula": "CaY2S3", "space_group": "P-3m1", "share_of_atoms": 0.75, "formation_energy_eV_per_atom": -2.333, "structure_is_by_analogy": true}, {"formula": "CaS", "space_group": "Fm-3m", "share_of_atoms": 0.25, "formation_energy_eV_per_atom": -2.461, "structure_is_from": "the Materials Project"}], "energy_above_that_mixture_meV_per_atom": 18}, "structure": {"cell": {"a": 3.935, "c": 19.563}, "sites": [["Ca", "3a", 0, 0, 0], ["Y", "3b", 0, 0, 0.5], ["S", "6c", 0, 0, 0.2485]], "relaxed_in": "r²SCAN", "before_relaxation": {"source": "a calculated one from the Alexandria database", "space_group": "R-3m", "cell": {"a": 3.94, "c": 19.696}, "sites": [["Ca", "3a", 0, 0, 0], ["Y", "3b", 0, 0, 0.5], ["S", "6c", 0, 0, 0.2486]]}}, "notes_on_the_results": {"notes": ["Through its 6 S, Ca shares edges with 6 Ca and 6 Y, and corners with 6 Y. Through its 6 S, Y shares edges with 6 Ca and 6 Y, and corners with 6 Ca.", "The relaxed crystal is itself among the listed phases, one from Alexandria.", "No lower state came from starting with parallel or opposed spins. The first, coarse run had moments, which died in the relaxation."]}, "run_times": {"relaxation_and_ground_state": ["The learned potential PET-MAD, first guess at the structure, which DFT may not use (4 atoms): 13 s on 4 vCPUs (AMD EPYC).", "r²SCAN single point, 8 runs: from 5 s (4 atoms, 392 k-points, light settings) to 13 s (8 atoms, 196 k-points, spin-polarised, light settings) on 4 vCPUs (AMD EPYC), summing to 64 s.", "r²SCAN relaxation, 2 runs (4 atoms, 500 k-points, spin-polarised, 4 steps): 11 to 13 s each on 4 vCPUs (AMD EPYC).", "r²SCAN relaxation (4 atoms, 2,916 k-points, 4 steps): 11 s on 16 vCPUs (AMD EPYC).", "r²SCAN single point with band energies (4 atoms, 500 k-points, bands at 266 k-points): 7 s on 4 vCPUs (AMD EPYC).", "Together these used 10 vCPU-minutes."]}}